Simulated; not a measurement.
{"film": "amorphous InGaZnO₄ (cooled at 270 K/ps)", "defect": "one added H", "series": "Added H atoms in amorphous InGaZnO₄ (cooled at 270 K/ps), from site to site", "method": "Plane-wave PAW DFT in our DFT code, at the one k-point (¼, ¼, ¼) and at the film's own fixed lattice. r²SCAN found the structures, with the middle of a smooth cutoff at 330 eV in the searches and then at 540 eV. HSE06, DD-PBE0 and HISS are single points at those structures, at 510 eV. DD-PBE0 has 1/ε∞ = 0.279 of exact exchange, by the film's calculated ε∞, and HISS is a double range-separated hybrid. An even number of electrons was relaxed without spin, and then tested for a lower magnetic state in r²SCAN, but in the hybrids only at saddles with a narrow gap. \"HSE06, relaxed\" is no single point, but has each structure converged again in HSE06. At each charge DFT relaxed starting structures about the site, and for a full shell that stayed there a learned potential proposed more. The lowest form at the site was taken, which needn't be the lowest in the cell. Where hops were searched, it then settled, step by step, into any lower minimum that it reaches with its electrons kept, either over less than 0.2 eV or, if that minimum is no hop away, by a way no higher than its lowest hop. Values are for the settled form unless they say otherwise. H was searched throughout one sphere, of radius 3.5 Å about an O, so its forms lie at different places. At +1 it's a hydroxyl. At −1 it was searched as H⁻ on metal, and separately as a hydroxyl beside two electrons that metals trap within 4.2 Å of the H, and a level takes the lower of those in each method unless it says otherwise. That second search mostly began by drawing two metals together as the O between them made way. It had no learned potential, hops or settling, so how fast its form arises is unknown, and charge 0 wasn't started from it. A hop moves an O or H by over 1.5 Å to another site, or changes what an H is bonded to. It keeps any trapped electrons at every minimum and saddle on its way, and in r²SCAN has a barrier back of at least 0.15 eV. Its barrier is r²SCAN's highest saddle over the start, with no zero-point energy or correction for images. Where it has several, those within 0.1 eV of that one were tested too, and some lower ones, as where its prefactor is large. Its rate adds the waiting time over any of them that lengthens the wait by a quarter or more in some method. An untested one may still be the slowest. A rate is along that one way, and counts no time in any minimum but the start. A hop's end may fall further. A single hop may be undone, so these aren't the activation energies of diffusion. Climbing-image nudged elastic bands (NEBs) ran towards the likeliest neighbouring minima. A saddle was sought at each hump, and any that converged was relaxed down both sides, until saddles, or NEBs with no hump, joined the two ends, or a few rounds had run. The lowest hops found are given, with each sort of end in turn. Rates are from harmonic transition-state theory with quantum modes and no thermal expansion, times Skodje and Truhlar's tunnelling factor for a parabolic barrier. A prefactor is one saddle's rate divided by exp(−barrier/kT), so it includes the zero-point energy, which the barrier leaves out. Every method's rate has r²SCAN's prefactor, in which any other mode within 15 cm⁻¹ of zero counts as 15. The modes are the whole cell's, at the lower cutoff. Structures and charges are r²SCAN's. In, Ga and Zn count as bonded to O within 2.65, 2.35 and 2.5 Å, and to H within 2.45, 2.2 and 2.25. A bond to O is broken or made if it passes that by 0.15 Å on both sides. Coordinates are in Å from the O, the vacant site, the H or the middle of two H.", "film's_making": "The film is modelled by 8 cubic, periodic and stoichiometric cells of 168 atoms, with no surface and no hydrogen of their own. A learned potential cooled each from a melt, at 270 K/ps from 1,900 to 700 K, at no pressure. r²SCAN relaxed the cells to zero pressure, though a cube keeps a shear stress of about 1 GPa, and aged them: it put a vacancy (neutral, and +2) or a proton at each O, or a hydride beside each metal atom, relaxed, undid that and relaxed again, and kept any form that was over 0.04 eV lower with no O–O or metal–metal bond. A wider search can still find lower ones. A sputtered or ALD film isn't made so, and its structure may differ.", "known_errors": "At 34 sites r²SCAN's search was repeated with twice the effort and another seed. Of their 50 lowest barriers, 37 stayed within 0.05 eV. The rest moved by a median of 24%, and three several-fold, mostly as the defect began in another form. At the full cutoff and with opposite finite differences, 12 hops' r²SCAN prefactors moved by 0.08 of a decade (root mean square; 20%), but the harmonic approximation itself wasn't tested. Converged again in cells eight times as large, in r²SCAN at the lower cutoff, 61 barriers moved by 0.10 eV (root mean square; 12% of their mean), and most where the defect rearranges the film widely. Nine more had saddles whose filled level lay over r²SCAN's conduction edge or within 0.3 eV of it, and at least four of those ionised. Even with their electrons kept at the defect, the nine fell by 25% on average (17% in HSE06 at those structures), and two by over 75%. At the same structures, 31 r²SCAN barriers differed in VASP by 0.05 eV (root mean square; 6%). Against the RPA at the same structures, 36 barriers of defects with H were on average 12% lower in r²SCAN, and 7 to 8% in HSE06 and DD-PBE0, while HISS's scattered by 12%. For 24 of bare vacancies, the root mean square difference was 5% in HSE06 and DD-PBE0, 10% in r²SCAN and 14% in HISS. ", "lab_check": "We found no measurement of single hops in a film, or of H⁻'s, so only H⁺'s long-range diffusion was tested. For H⁺ in crystalline In₂O₃, HSE06's diffusivity at 450 °C was 6 times the measured one, within our bar of 30 times, but its activation energy was 44% (0.21 eV) too high, which misses our bar of 25%. In amorphous InGaZnO₄, HSE06's diffusivity (a geometric mean of eight cells) was off from four measured ones by a factor of 12 (from the logarithms' root mean square), within the bar of 30, being about 12 times too low at 100 °C and 19 times too high at 400. Its activation energy was 54% (0.44 eV) over the slope through those four, which misses the bar of 25%, and the other methods' were 46 to 68% over. The search was widened after the first comparison, in which HSE06 had a factor of 14 and 61%. The four are from one study, by way of a later paper's figure, of films rich in H whose ratio we took to be 1:1:1, and don't lie on one line: deuterium's slope up to 200 °C is 0.89 eV, and H's from 300 °C is 1.29. In crystalline ZnO, where we set no bar as measured slopes disagree, HSE06's diffusivity at 300 °C was about 85 times two measured ones, which traps may lower. Models of films' anneals and transistors' drift that were built on like calculations have missed their tests against measurements.", "cell": {"atoms": "In24 Ga24 Zn24 O96", "side_Å": 12.91, "film's_density_g/cm³": 5.75}, "site": "cell 5, site 122, an O that was chosen at random, apart from its cell's others", "charges": [{"charge": "+1", "start": {"hydrogen_is": "a hydroxyl", "hydrogen": [{"nearest_O_Å": 0.977, "next_O_Å": 1.92, "between_those_O_Å": 2.89, "nearest_O's_metals": "Zn at 2.09 Å (4 O), In at 2.28 Å (6 O), In at 2.52 Å (6 O)", "Bader_charge_e": 0.59}]}, "search": "16 relaxations at neighbouring places, 62 NEBs and 71 saddles", "hops": [{"hop": "the proton moves to another O", "saddles_on_the_way": 3, "H_moves_Å": [1.7], "film's_change": {"furthest_move": "Zn by 1.31 Å", "move_over_0.5_Å": "3 Zn, 1 Ga and 3 O", "bonds_broken": "1 In–O, 1 Ga–O and 3 Zn–O", "bonds_made": "2 Ga–O and 3 Zn–O"}, "saddle": {"its_unstable_mode_moves_most": "H", "hydrogen": [{"nearest_O_Å": 1.222, "next_O_Å": 1.23, "between_those_O_Å": 2.45, "nearest_O's_metals": "Ga at 1.85 Å (4 O), Zn at 1.94 Å (3 O)", "Bader_charge_e": 0.63}], "atoms_within_3.5_Å_of_the_moving_H_xyz": "H 0.00 0.00 0.00; O 1.03 0.62 0.23; O -1.11 -0.47 -0.28; Zn 0.02 2.27 0.21; Zn -0.53 -2.39 -0.76; In -2.29 0.00 1.42; Ga 2.20 0.91 1.63; O -1.40 2.14 1.51; O -0.74 -0.09 2.88; Zn -2.61 0.25 -1.48; O 0.83 -2.88 0.51; Zn 2.44 -1.91 0.41; O 1.74 0.06 -2.87; O 0.12 -2.25 -2.65; O -1.64 0.90 -2.96", "imaginary_wavenumber_cm⁻¹": 920}, "end": {"hydrogen_is": "a hydroxyl", "hydrogen": [{"nearest_O_Å": 0.975, "next_O_Å": 2.11, "between_those_O_Å": 2.96, "nearest_O's_metals": "Ga at 1.88 Å (5 O), Zn at 2.00 Å (4 O)", "Bader_charge_e": 0.6}]}, "end_over_the_start_eV": {"r²SCAN": 0.08, "HSE06": -0.02, "DD-PBE0": -0.03, "HISS": -0.07, "HSE06, relaxed": -0.01}, "barrier_eV": {"r²SCAN": 0.55, "HSE06": 0.42, "DD-PBE0": 0.4, "HISS": 0.31, "HSE06, relaxed": 0.42}, "barrier's_range_across_methods": {"eV": 0.23, "percent_of_their_mean": 55}, "zero-point_change_eV": -0.08, "other_saddles_that_slow_it": [{"over_r²SCAN's_highest_eV": {"r²SCAN": -0.32, "HSE06": -0.24, "DD-PBE0": -0.23, "HISS": -0.14}, "imaginary_wavenumber_cm⁻¹": 53, "zero-point_change_eV": 0.01, "prefactor_THz": {"100 °C": 2.6, "250 °C": 2.8, "400 °C": 2.9}}], "rates": {"100 °C": {"prefactor_THz": 95.0, "log10_of_the_rate_per_second": {"r²SCAN": 6.6, "HSE06": 8.3, "DD-PBE0": 8.6, "HISS": 9.6, "HSE06, relaxed": 8.3}, "range_in_decades": 3.0, "H's_rate_over_D's": 5.3}, "250 °C": {"prefactor_THz": 31.0, "log10_of_the_rate_per_second": {"r²SCAN": 8.2, "HSE06": 9.4, "DD-PBE0": 9.6, "HISS": 10.3, "HSE06, relaxed": 9.4}, "range_in_decades": 2.1, "H's_rate_over_D's": 3.2}, "400 °C": {"prefactor_THz": 17.0, "log10_of_the_rate_per_second": {"r²SCAN": 9.1, "HSE06": 10.1, "DD-PBE0": 10.2, "HISS": 10.7, "HSE06, relaxed": 10.1}, "range_in_decades": 1.6, "H's_rate_over_D's": 2.5}}, "notes": ["Its rates, and H's over D's (in r²SCAN), count the other saddle given too, while the barrier and the prefactor beside them are those of r²SCAN's highest alone. A height over it is from single points at both saddles, as the search left them, with spin tested only at a narrow gap. Relaxed HSE06 takes HSE06's."]}, {"hop": "the proton moves to another O", "saddles_on_the_way": 4, "H_moves_Å": [1.62], "film's_change": {"furthest_move": "Zn by 1.54 Å", "move_over_0.5_Å": "5 Zn and 2 O", "bonds_broken": "1 In–O, 1 Ga–O and 3 Zn–O", "bonds_made": "4 Zn–O"}, "saddle": {"its_unstable_mode_moves_most": "H", "hydrogen": [{"nearest_O_Å": 1.184, "next_O_Å": 1.29, "between_those_O_Å": 2.45, "nearest_O's_metals": "Zn at 2.00 Å (4 O), In at 2.12 Å (5 O), In at 2.46 Å (5 O)", "Bader_charge_e": 0.61}], "atoms_within_3.5_Å_of_the_moving_H_xyz": "H 0.00 0.00 0.00; O 0.38 -0.92 -0.64; O -0.72 0.85 0.65; Zn -0.22 -2.02 0.91; In -0.99 -0.48 -2.20; Zn -2.35 1.18 -0.46; Zn 0.40 2.42 1.15; O 1.97 1.24 1.48; O 2.36 0.76 -1.57; O -1.55 1.50 -2.11; In -1.67 0.62 2.56; O -1.94 -1.46 2.02; O -2.94 -0.90 -0.96; In 2.69 -1.27 -1.43; O 1.33 -2.35 1.93; Ga 3.13 1.16 0.06", "imaginary_wavenumber_cm⁻¹": 915}, "end": {"hydrogen_is": "a hydroxyl", "hydrogen": [{"nearest_O_Å": 0.975, "next_O_Å": 2.03, "between_those_O_Å": 2.62, "nearest_O's_metals": "Zn at 2.16 Å (5 O), In at 2.18 Å (5 O), In at 2.40 Å (5 O)", "Bader_charge_e": 0.58}]}, "end_over_the_start_eV": {"r²SCAN": 0.39, "HSE06": 0.31, "DD-PBE0": 0.29, "HISS": 0.2, "HSE06, relaxed": 0.32}, "barrier_eV": {"r²SCAN": 0.61, "HSE06": 0.55, "DD-PBE0": 0.53, "HISS": 0.45, "HSE06, relaxed": 0.55}, "barrier's_range_across_methods": {"eV": 0.15, "percent_of_their_mean": 29}, "zero-point_change_eV": -0.06, "rates": {"100 °C": {"prefactor_THz": 11.0, "log10_of_the_rate_per_second": {"r²SCAN": 4.9, "HSE06": 5.7, "DD-PBE0": 5.8, "HISS": 7.0, "HSE06, relaxed": 5.6}, "range_in_decades": 2.1, "H's_rate_over_D's": 4.9}, "250 °C": {"prefactor_THz": 4.3, "log10_of_the_rate_per_second": {"r²SCAN": 6.8, "HSE06": 7.4, "DD-PBE0": 7.5, "HISS": 8.3, "HSE06, relaxed": 7.3}, "range_in_decades": 1.5, "H's_rate_over_D's": 3.1}, "400 °C": {"prefactor_THz": 2.5, "log10_of_the_rate_per_second": {"r²SCAN": 7.9, "HSE06": 8.3, "DD-PBE0": 8.4, "HISS": 9.0, "HSE06, relaxed": 8.2}, "range_in_decades": 1.2, "H's_rate_over_D's": 2.4}}}, {"hop": "the proton moves to another O", "saddles_on_the_way": 4, "at_the_highest": "a rearrangement on the way", "H_moves_Å": [3.09], "film's_change": {"furthest_move": "Zn by 1.43 Å", "move_over_0.5_Å": "2 Zn and 1 In", "bonds_broken": "1 In–O and 1 Zn–O", "bonds_made": "3 Zn–O"}, "saddle": {"its_unstable_mode_moves_most": "Zn", "hydrogen": [{"nearest_O_Å": 0.988, "next_O_Å": 1.73, "between_those_O_Å": 2.59, "nearest_O's_metals": "Zn at 2.06 Å (4 O), In at 2.21 Å (6 O)", "Bader_charge_e": 0.57}], "moving_O's_metals": "Zn at 2.06 Å (4 O), In at 2.21 Å (6 O)", "atoms_within_3.5_Å_of_the_moving_O_xyz": "O 0.00 0.00 0.00; H -0.51 -0.80 0.29; Zn -1.46 0.83 -1.19; In -0.98 0.66 1.87; Zn 1.08 -2.21 -0.48; O -1.68 -1.37 1.41; O -2.07 -1.00 -1.76; O -0.34 1.46 -2.55; O -2.69 1.49 0.08; In 0.14 -0.47 -3.04; Zn 1.45 2.65 0.61; O 2.76 1.22 0.67; O 0.05 2.65 1.92; O 1.60 -1.74 -2.27; O 0.61 0.44 3.30; O -0.49 -3.33 -0.60; O 2.21 -2.43 1.01; In -2.42 -2.50 -0.18", "imaginary_wavenumber_cm⁻¹": 56}, "end": {"hydrogen_is": "a hydroxyl", "hydrogen": [{"nearest_O_Å": 0.969, "next_O_Å": 2.33, "between_those_O_Å": 2.88, "nearest_O's_metals": "Zn at 2.16 Å (5 O), In at 2.25 Å (6 O), In at 2.28 Å (6 O)", "Bader_charge_e": 0.54}]}, "end_over_the_start_eV": {"r²SCAN": 0.45, "HSE06": 0.34, "DD-PBE0": 0.33, "HISS": 0.33, "HSE06, relaxed": 0.35}, "barrier_eV": {"r²SCAN": 0.74, "HSE06": 0.62, "DD-PBE0": 0.59, "HISS": 0.46, "HSE06, relaxed": 0.61}, "barrier's_range_across_methods": {"eV": 0.28, "percent_of_their_mean": 46}, "zero-point_change_eV": 0.05, "rates": {"100 °C": {"prefactor_THz": 0.77, "log10_of_the_rate_per_second": {"r²SCAN": 2.0, "HSE06": 3.5, "DD-PBE0": 3.9, "HISS": 5.7, "HSE06, relaxed": 3.6}, "range_in_decades": 3.7, "H's_rate_over_D's": 1.0}, "250 °C": {"prefactor_THz": 1.0, "log10_of_the_rate_per_second": {"r²SCAN": 4.9, "HSE06": 6.0, "DD-PBE0": 6.3, "HISS": 7.6, "HSE06, relaxed": 6.1}, "range_in_decades": 2.7, "H's_rate_over_D's": 1.0}, "400 °C": {"prefactor_THz": 1.1, "log10_of_the_rate_per_second": {"r²SCAN": 6.5, "HSE06": 7.4, "DD-PBE0": 7.6, "HISS": 8.6, "HSE06, relaxed": 7.5}, "range_in_decades": 2.1, "H's_rate_over_D's": 1.0}}}]}, {"charge": "−1", "start": {"hydrogen_is": "H on metal", "hydrogen": [{"nearest_O_Å": 2.673, "its_metals": "Zn at 1.71 Å (3 O), In at 1.94 Å (5 O)", "Bader_charge_e": -0.46}]}, "search": "22 relaxations at neighbouring places, 14 NEBs and 16 saddles", "ionising": "It can give electrons to the conduction band, as it becomes a hydroxyl. In r²SCAN the lowest such way found has its top 1.21 eV over the start. That is only an upper bound, and has no rate, since the band lies well over its true edge at this k-point.", "hops": [{"hop": "H moves among the metals", "saddles_on_the_way": 1, "H_moves_Å": [3.47], "film's_change": {"furthest_move": "Zn by 1.25 Å", "move_over_0.5_Å": "2 Zn", "bonds_broken": "1 In–O and 1 Zn–O", "bonds_made": "1 Zn–O"}, "saddle": {"its_unstable_mode_moves_most": "H", "hydrogen": [{"nearest_O_Å": 2.469, "its_metals": "Ga at 1.84 Å (4 O), In at 2.29 Å (5 O)", "Bader_charge_e": -0.48}], "atoms_within_3.5_Å_of_the_moving_H_xyz": "H 0.00 0.00 0.00; Ga -0.18 -0.32 -1.80; In 0.50 0.57 2.16; O -1.72 -1.28 -1.22; O 1.68 0.24 -2.01; Zn -2.48 -0.79 0.45; O 2.48 0.86 1.24; O -0.85 1.28 -2.53; O 0.78 -1.49 2.47; O 0.98 2.89 -0.34; O -1.67 2.62 0.19; O -1.49 0.51 2.84; Zn 1.29 -2.96 0.80; O 2.79 -1.87 0.08; Ga 0.16 2.70 -2.00", "imaginary_wavenumber_cm⁻¹": 98}, "end": {"hydrogen_is": "H on metal", "hydrogen": [{"nearest_O_Å": 2.641, "its_metals": "Zn at 1.68 Å (3 O), In at 2.15 Å (5 O)", "Bader_charge_e": -0.49}]}, "end_over_the_start_eV": {"r²SCAN": -0.08, "HSE06": -0.17, "DD-PBE0": -0.19, "HISS": -0.29, "HSE06, relaxed": -0.14}, "barrier_eV": {"r²SCAN": 0.52, "HSE06": 0.51, "DD-PBE0": 0.51, "HISS": 0.5, "HSE06, relaxed": 0.53}, "barrier's_range_across_methods": {"eV": 0.02, "percent_of_their_mean": 4}, "zero-point_change_eV": -0.04, "rates": {"100 °C": {"prefactor_THz": 29.0, "log10_of_the_rate_per_second": {"r²SCAN": 6.4, "HSE06": 6.6, "DD-PBE0": 6.6, "HISS": 6.6, "HSE06, relaxed": 6.4}, "range_in_decades": 0.3, "H's_rate_over_D's": 1.4}, "250 °C": {"prefactor_THz": 22.0, "log10_of_the_rate_per_second": {"r²SCAN": 8.3, "HSE06": 8.4, "DD-PBE0": 8.5, "HISS": 8.5, "HSE06, relaxed": 8.3}, "range_in_decades": 0.2, "H's_rate_over_D's": 1.2}, "400 °C": {"prefactor_THz": 20.0, "log10_of_the_rate_per_second": {"r²SCAN": 9.4, "HSE06": 9.5, "DD-PBE0": 9.5, "HISS": 9.5, "HSE06, relaxed": 9.4}, "range_in_decades": 0.2, "H's_rate_over_D's": 1.1}}}]}], "note_on_the_runs": "A run of rough relaxations has up to four, with the time of all and the steps of the longest.", "run_times": ["rough r²SCAN relaxations of a search, in our DFT code, 11 runs (169 atoms): 134 to 535 s each on 8 vCPUs (AMD EPYC).", "rough r²SCAN bands, with their saddles and descents, in our DFT code, 76 runs (169 atoms): 94 to 2,574 s each on 8 vCPUs (AMD EPYC, Intel Xeon).", "r²SCAN saddle search and single point, in our DFT code, 5 runs (169 atoms): 301 to 449 s each on 8 vCPUs (AMD EPYC).", "single points in HSE06, DD-PBE0, HISS, with the search for lower states, in our DFT code, 8 runs (169 atoms): 39 to 67 s each on one H200.", "HSE06 saddle search and single point, in our DFT code, 4 runs (169 atoms): 28 to 46 s each on one H200.", "r²SCAN relaxation and single point, in our DFT code, 4 runs (169 atoms): 213 to 541 s each on 8 vCPUs (AMD EPYC, Intel Xeon).", "HSE06 relaxation and single point, in our DFT code (169 atoms): 27 s on one H100.", "the whole cell's rough r²SCAN force constants, by finite differences, in our DFT code, 6 runs (169 atoms): 167 to 220 s each on one H200.", "HSE06 relaxation and single point, in our DFT code, 3 runs (169 atoms): 22 to 47 s each on one H200.", "the whole cell's rough r²SCAN force constants, by finite differences, in our DFT code, 2 runs (169 atoms): 186 to 200 s each on one H100.", "single points in r²SCAN, HSE06, DD-PBE0, HISS, with the search for lower states, in our DFT code, 3 runs (169 atoms): 41 to 82 s each on one H100."]}